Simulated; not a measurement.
{"formula": "In3AlSb4", "space_group": "P-43m", "property": "refractive index and optical absorption", "method": {"name": "r²SCAN+rVV10 by independent particles, moved to HSE06's gap, without excitons, local fields, phonons or spin–orbit coupling", "program": "dft", "known_error": "In our tests on 54 crystals with direct gaps over 1.2 eV, it missed the refractive index measured below the gap by 3% on average, while Abbe numbers were about a quarter too high, and absorption near the edge was often only half the measured."}, "notes": ["The remaining notes are on the crystal's structure and ground state.", "Without spin–orbit coupling, a narrow gap in r²SCAN+rVV10 of a compound of Sb, Te, Hg or Tl can be too wide as well as too narrow.", "With spin–orbit coupling a gap in r²SCAN+rVV10 is usually too narrow, so it needn't be nearer the real one than the gap without."], "caution": "Some of these results are doubtful; see the notes after them.", "values": {"refractive_index_at_long_wavelengths": 3.54, "electronic_permittivity": 12.5, "refractive_index_at_589_nm": 5.03, "abbe_number": null, "onset_of_direct_absorption_at_1_per_μm_eV": 0.92, "onset_above_band_gap_eV": 0.07, "onset_of_direct_absorption_at_10_per_μm_eV": 1.99, "direct_absorption_at_589_nm_per_μm": 20, "efficiency_of_an_ideal_solar_cell_0.5_μm_thick_by_direct_absorption_percent": 25.2}, "structure": {"cell": {"a": 6.427}, "sites": [["In", "3c", 0, 0.5, 0.5], ["Al", "1a", 0, 0, 0], ["Sb", "4e", 0.2415, 0.2415, 0.2415]], "relaxed_in": "r²SCAN+rVV10", "starting_structure": "an ordered model of a disordered alloy, made by putting other elements into a structure from the Materials Project or the Crystallography Open Database and relaxing it with the learned potential PET-OMat"}, "ground_state": {"method": "r²SCAN+rVV10", "program": "dft", "energy_above_hull_meV_per_atom": 6, "magnetic_order": "none"}, "notes_on_the_results": {"notes": ["Every transition is moved up by 0.25 eV, which makes the least direct gap 0.84 eV, as in HSE06. That is also its band gap.", "The transition across r²SCAN+rVV10's least direct gap, at Γ, is allowed: its Kane energy 2|p|²/m is 15.88 eV, as a mean over polarisations. That is summed over the 3 transitions within about 0.03 eV of the lowest.", "Up to 8 eV, the mean ε₂, smoothed, has peaks of 15 at 2.3 eV and 28 at 3.9 eV.", "Light of 589 nm lies above the direct gap, so the index there is the real part of a complex one, which we haven't tested and which can change fast with the wavelength. The index doesn't rise from 656 nm to 486, where it is 4.38 and 3.76, so it has no Abbe number.", "Sunlight (AM1.5G) offers 52.4 mA/cm² above the band gap of 0.84 eV, of which a film 500 nm thick on a mirror, with no reflection at its front, absorbs 49.3. With only the radiative loss of a perfect absorber with that gap, a film's efficiency would be 25.2%.", "Spin–orbit coupling, which is left out, narrows the least direct gap by 0.24 eV, and may move the onsets by as much.", "The onsets share the error of HSE06's gap. In our tests on 27 semiconductors to which it gave under 1 eV, HSE06 missed the measured gap by 0.2 eV on average.", "The remaining notes are on the crystal's structure and ground state.", "Another structure of this formula, one built by analogy with a form of In₃GaSb₄, in space group I-42m, lies 5 meV per atom below the crystal."]}, "run_times": {"this_property": ["HSE06 single point with band energies (8 atoms, 54 k-points, bands at 2 k-points): 41 s on 16 vCPUs (AMD EPYC).", "r²SCAN+rVV10 single point with independent-particle optics, 2 runs (8 atoms, 128 k-points): 15 s (1 k-point for the optics, 14 empty bands) and 1.8 min (47 empty bands) on 4 vCPUs (AMD EPYC).", "Together these used 19 vCPU-minutes."]}}